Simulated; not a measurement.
{"formula": "Zr5AgPb3", "space_group": "P6_3/mcm", "property": "vacancy", "of": {"defect": "Pb vacancy", "charge": 0}, "method": {"name": "r²SCAN supercell, relaxed in a fixed cell", "program": "dft", "known_error": "In 25 pure metals the vacancy's energy was 0.3 eV from the measured one on average and up to 1.1 eV off; no alloy or metallic compound was checked, and of magnetic compounds only two oxides, whose O vacancies were 0.3 and 0.9 eV too high."}, "notes": ["The values leave out spin–orbit coupling."], "structure": {"cell": {"a": 8.839, "c": 5.971}, "sites": [["Zr", "4d", "1/3", "2/3", 0], ["Zr", "6g", 0.2796, 0, 0.25], ["Ag", "2b", 0, 0, 0], ["Pb", "6g", 0.622, 0, 0.25]], "relaxed_in": "r²SCAN", "starting_structure": "a calculated one from the Materials Project"}, "values": {"formation_energy_with_its_atom_put_in_its_element_eV": null, "element_as": null, "change_of_net_moment_muB": null}, "ground_state": {"method": "r²SCAN", "program": "dft", "energy_above_hull_meV_per_atom": 0, "magnetic_order": "none"}, "notes_on_the_results": {"notes": ["Its energy isn't settled. Of the 32 atoms over 5.3 Å away, it moves 1 by more than the 0.5 Å that is allowed. The largest such move is Ag's 0.59 Å, so the supercell may be too small for it, or the crystal unstable. In a supercell of 54 atoms that repeats every 10.7 Å, the calculation gave 2.42 eV for the vacancy, against fcc Pb (space group Fm-3m). The cell's net moment changed by 0.73 μB. A lone vacancy's energy in this crystal may be very different, so nothing here counts as a value. A learned potential (PET-OMat) gave DFT its first guess."]}, "run_times": {"this_property": ["The learned potential PET-OMat, relaxations of a supercell with a vacancy (53 atoms, 1 defect position): 22 s on 16 vCPUs (AMD EPYC).", "r²SCAN relaxation in a fixed cell, 6 runs (3×3×3 k-mesh): from 98 s (53 atoms, 11 steps) to 5.8 min (53 atoms, spin-polarised, 2 steps) on 16 vCPUs, summing to 19 min.", "r²SCAN single point, 9 runs: from 21 s (18 atoms, 384 k-points) to 21 min (53 atoms, 128 k-points, spin-polarised) on 16 vCPUs, summing to 56 min.", "r²SCAN single point (18 atoms, 81 k-points): 10 s on 4 vCPUs (AMD EPYC).", "Together these used 20 vCPU-hours.", "Its runs, timed or not, include those on the perfect crystal, but not any shared ones behind its element's energy."]}}